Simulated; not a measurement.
{"formula": "FeAl(BO3)2", "space_group": "R-3", "property": "Bader charges", "method": {"name": "r²SCAN+U (U = 2.5 eV on Fe), with Bader's analysis of the density", "program": "our DFT code", "known_error": "In our tests on over 100 crystals, our DFT code's and VASP's mean charges of an element differed by 0.01 e in the median, and by about 0.3 e at most, in perchlorates, where our DFT code's match a calculation with all the electrons."}, "notes": ["A Bader charge is not an oxidation state: in a salt it's usually smaller, and in an alloy it also counts how the atoms share the space.", "Our own script averages the atoms' charges, and gives any maximum of the density on a bond between two like atoms of a non-metal or metalloid to those atoms.", "The remaining notes are on the crystal's structure and ground state.", "In our tests on oxides, the gap in r²SCAN with a U missed measured ones by 0.5 eV on average, and was about as often too wide as too narrow.", "r²SCAN+U can choose the wrong magnetic order, or give one to a crystal that really has none."], "values": {"mean_charges_e": {"Fe": 2.02, "Al": 2.61, "B": 2.43, "O": -1.58}, "mean_basin_volumes_Å3": {"Fe": 7.6, "Al": 3.2, "B": 1.4, "O": 11.8}}, "structure": {"cell": {"a": 4.551, "c": 14.162}, "sites": [["Fe", "3a", 0, 0, 0], ["Al", "3b", 0, 0, 0.5], ["B", "6c", 0, 0, 0.2462], ["O", "18f", 0.0141, 0.3093, 0.2468]], "relaxed_in": "r²SCAN+U (U = 2.5 eV on Fe)", "starting_structure": "a calculated one from the Alexandria database"}, "ground_state": {"method": "r²SCAN+U", "program": "our DFT code", "energy_above_hull_meV_per_atom": 5, "magnetic_order": "antiferromagnetic"}, "run_times": {"this_property": ["Our DFT code, r²SCAN+U single point with Bader charges (20 atoms, 224 k-points, spin-polarised): 37 s on 16 vCPUs (AMD EPYC)."]}}